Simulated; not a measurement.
{"property": "XPS core-level shifts at a defect", "host": "rock-salt MgO", "formula": "MgO", "space_group": "Fm-3m", "defect": "B on a site of Mg next to F on a site of O", "symbol": "B_Mg–F_O(+2)", "charge": 2, "series": ["Core-level shifts of B in rock-salt MgO", "Core-level shifts of F in rock-salt MgO", "Core-level shifts of the host's atoms around a guest on a site of Mg next to F on a site of O in rock-salt MgO"], "method": "Every value is calculated by DFT, and not measured, in the plane-wave PAW program VASP 6.6.1. The cell has 160 sites, on a lattice from r²SCAN in our DFT code, with one mean-value k-point, a cutoff of 410 eV and the PAW files B_GW, F, Mg_GW and O. The start is the lowest state of this charge in an earlier search of many sites, shapes and spins, in r²SCAN and HSE06. Its relaxation is in the meta-GGA r²SCAN, as a closed shell. That state's bonds, charges and core levels are used to choose at most three atoms, within 5.5 Å of the defect. On that structure, r²SCAN, the screened hybrid HSE06 and the GGA PBEsol give each one's binding energy as the difference of two total energies (ΔSCF), without and with a whole core hole. Its electron leaves the cell, the valence electrons relax, and the atoms and the other core electrons are held. The hole has no spin, and there is no spin–orbit coupling. Such an energy holds a constant of the PAW file, so only its shift is given, from a reference in the same supercell. Our own code aligns each cell with the perfect one by its far atoms' core levels, and takes out the potential of a charged defect's images, as Kumagai and Oba's point charges (Phys. Rev. B 89, 195205) in the crystal's calculated static permittivity. Bader charges are from critic2, with the smooth valence density summed in the whole density's basins, so they can differ from all-electron ones. The warm-ups start from neutral atoms' density, which in a charged cell draws a harmless warning from VASP's mixer (BRMIX).", "definitions": "A positive shift is to a higher binding energy. It's that between two peaks of one sample, with one Fermi level, in the limit of few defects. A defect that moves the Fermi level also moves all the peaks together, which isn't counted. A charged defect's own potential is counted, with no screening by free carriers or by a nearby defect of the other sign. The initial-state part is from the Kohn–Sham core level in the ground state, and the screening part is the rest, which is negative where the electrons screen the hole better than at the reference. The final state is the one that an SCF with a closed shell reached, and there are no satellites, widths or intensities. Few atoms lie beside a dilute defect, so a shift doesn't show that its peak could be seen. A small v is a vacancy.", "lab_check": "This method missed its lab check, whose mark was a mean miss of 25%. On 36 shifts of a host's atom with one or two known bonds changed, r²SCAN's mean miss was 0.63 eV, or 56% of the measured shifts' mean size (59% in HSE06 and 52% in PBEsol). Of the 34 that were measured at 0.3 eV or more, it gave 33 the right sign and 1 almost no shift, but it gave the smaller shift of Si–H in silicon the wrong sign. All are lines of O, C, Si, Ge or As, so no metal's line was checked, and none was measured at a lone defect in a bulk crystal. They are of the same bond at a surface, at an interface or in a film, where its strain, screening and charge differ. Our shift was too large in 13 of the 14 where our defect was charged (mostly O–H), and too small in 15 of the 22 where it was neutral. On 6 shifts between two forms of a guest, mostly in heavily doped or implanted samples, r²SCAN's mean miss was 2.55 eV (89%), with every sign right. Most of that miss is from two shifts in SiO₂ between forms of opposite charge, which it made about 2.5 times too large.", "known_error": "In our tests in r²SCAN, a cell about twice as large moved 35 shifts at 16 charged defects by a mean 0.02 eV (1.5% of their mean size) and at most 0.08, and 12 shifts at 6 neutral ones by a mean 0.04 eV (6%) and at most 0.15, at a deep defect in silicon. A cutoff of 600 eV with harder PAW files for the light elements moved 20 shifts by a mean 0.01 eV (0.7%). Like atoms' core levels in the perfect cells differ by up to 0.04 eV, and mostly by under 0.01, so a shift of under 0.1 eV means little. Searching 61 defects again, with three times the random moves, found a lower state at 7 of their 183 stable charges (4%).", "notes": ["In our test on one pair of gas molecules, the frozen core of this PAW file for B made the B 1s shift 7% larger than all-electron ΔSCF's in PySCF."], "lines": [{"line": "B 1s", "atom": "B1", "which": "the defect's own B", "neighbours_in_r²SCAN": "3 O at 1.40 to 1.41 Å and 3 Mg at 2.44 Å", "Bader_charge_in_r²SCAN_e": 2.33, "against": "the line of B_Mg(+1) in the same crystal", "shift_eV": {"r²SCAN": 0.31, "HSE06": 0.29, "PBEsol": 0.3}, "agreement_between_methods": "The three methods agree on the sign. They span 0.02 eV, or 7% of their mean size.", "parts_in_r²SCAN_eV": {"initial_state": 0.28, "screening": 0.03}, "alignment_and_images_included_in_r²SCAN_eV": 0.33, "reference_sites_in_r²SCAN": [{"neighbours": "3 O at 1.41 Å and 3 Mg at 2.44 Å", "Bader_charge_e": 2.34}]}, {"line": "F 1s", "atom": "F2", "which": "the defect's own F", "neighbours_in_r²SCAN": "5 Mg at 2.08 to 2.20 Å", "Bader_charge_in_r²SCAN_e": -0.92, "against": "the line of F_O(+1) in the same crystal", "shift_eV": {"r²SCAN": -0.15, "HSE06": -0.14, "PBEsol": -0.12}, "agreement_between_methods": "The three methods agree on the sign. They span 0.03 eV, or 22% of their mean size.", "parts_in_r²SCAN_eV": {"initial_state": -0.26, "screening": 0.11}, "alignment_and_images_included_in_r²SCAN_eV": 0.3, "reference_sites_in_r²SCAN": [{"neighbours": "6 Mg at 2.21 Å", "Bader_charge_e": -0.94}]}, {"line": "O 1s", "atom": "O4", "which": "the O whose bonds the defect changes most, or one of several such, which is on or near a site of its own, 1.4 Å from the nearest part of the defect", "neighbours_in_r²SCAN": "1 B at 1.41 Å and 4 Mg at 2.19 to 2.24 Å", "Bader_charge_in_r²SCAN_e": -1.66, "against": "the line of O in the perfect crystal", "shift_eV": {"r²SCAN": 2.78, "HSE06": 2.78, "PBEsol": 2.64}, "agreement_between_methods": "The three methods agree on the sign. They span 0.14 eV, or 5% of their mean size.", "parts_in_r²SCAN_eV": {"initial_state": 2.62, "screening": 0.16}, "alignment_and_images_included_in_r²SCAN_eV": 0.67, "reference_sites_in_r²SCAN": [{"neighbours": "6 Mg at 2.10 Å", "Bader_charge_e": -1.67}]}], "structure_in_r²SCAN": {"shape": "One B lies 0.91 Å from a 6-fold site of Mg, with 3 O at 1.40 to 1.41 Å and 3 Mg at 2.44 Å. One F lies on a 6-fold site of O, with 5 Mg at 2.08 to 2.20 Å. Those two atoms are 2.86 Å apart.", "largest_force_eV_per_Å": 0.03, "triplet_above_the_closed_shell_at_this_structure_and_k_point_eV": 5.82, "nearest_and_most_shifted_atoms": {"columns": "atom, x, y and z (Å from the defect's middle), Bader charge (e), and initial-state shift (eV; B 1s, F 1s, Mg 2p and O 1s) from its own site in the perfect crystal, or for one of the defect's own atoms from its reference", "rows": ["B1 -0.259 -0.260 1.382 +2.33 +0.28", "F2 0.259 0.260 -1.382 -0.92 -0.26", "O3 0.177 0.177 2.638 -1.66 +2.53", "O4 -1.498 0.196 0.899 -1.66 +2.62", "O5 0.196 -1.500 0.899 -1.66 +2.61", "Mg6 0.275 0.276 -3.459 +1.67 +0.78", "Mg7 -1.871 0.263 -1.284 +1.67 +1.25", "Mg8 0.264 -1.877 -1.286 +1.67 +1.25", "Mg9 2.448 0.277 -1.201 +1.67 +0.75", "Mg10 0.277 2.453 -1.202 +1.67 +0.75", "Mg11 -1.938 0.287 3.062 +1.66 +1.06", "Mg12 0.286 -1.944 3.061 +1.66 +1.06", "Mg13 -1.940 -1.946 0.840 +1.66 +1.09", "O14 -1.823 -1.828 2.937 -1.66 +0.86", "O15 -1.816 0.263 -3.336 -1.66 +0.72", "O16 0.261 -1.818 -3.339 -1.66 +0.71"]}, "references": {"B_Mg(+1)": "One B lies 0.91 Å from a 6-fold site of Mg, with 3 O at 1.41 Å and 3 Mg at 2.44 Å.", "F_O(+1)": "One F lies on a 6-fold site of O, with 6 Mg at 2.21 Å."}, "primitive_cell_Å": ["2.1019 -2.1019 0.0000", "-2.1019 0.0000 -2.1019", "2.1019 2.1019 0.0000"], "supercell_matrix": [[1, 4, 5], [-1, -2, 3], [3, -2, -1]], "nearest_image_Å": 12.6}, "run_times": ["r²SCAN relaxation in VASP, with core levels and a triplet's single point, 3 runs (160 atoms): 283 to 546 s each on 16 vCPUs (AMD EPYC, Intel Xeon).", "r²SCAN relaxation of the perfect cell in VASP, with core levels and Bader charges (160 atoms): 262 s on 16 vCPUs (AMD EPYC).", "r²SCAN single point in VASP, and its Bader charges in critic2, 4 runs (160 atoms): 145 to 300 s each on 16 vCPUs (AMD EPYC, Intel Xeon).", "r²SCAN single points without a core hole and with each, in VASP, from a semilocal warm-up, 4 runs (160 atoms): 268 to 754 s each on 16 vCPUs (AMD EPYC).", "HSE06 single point without a core hole, in VASP, from a semilocal warm-up, 4 runs (160 atoms): 462 to 763 s each on 16 vCPUs (AMD EPYC).", "HSE06 single point with a core hole, in VASP, from a semilocal warm-up, 6 runs (160 atoms): 473 to 784 s each on 16 vCPUs (AMD EPYC).", "PBEsol single points without a core hole and with each, in VASP, from a semilocal warm-up, 4 runs (160 atoms): 106 to 255 s each on 16 vCPUs (AMD EPYC, Intel Xeon).", "PBEsol single point without a core hole, in VASP, from a semilocal warm-up (160 atoms): 59 s on 16 vCPUs (AMD EPYC)."]}